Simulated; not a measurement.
{"formula": "Tl4CrBr6", "space_group": "P4/mnc", "property": "orbital make-up of the electronic states", "method": {"name": "r²SCAN+U+rVV10 (U = 1 eV on Cr), with Löwdin's projections of the states", "program": "our DFT code", "known_error": "In our tests on eleven compounds of Cr to Ni, VASP's U, which acts on other orbitals than our DFT code's, gave the d states 1 to 9 points more of the valence edge, in one made the lowest empty state another band's, and moved the d states' centre up by up to 0.4 eV and the anion's p down by up to 0.6 in the five where those were compared, while another choice of orbitals often changes a share by 10 to 60% of itself."}, "notes": ["Our DFT code projects the states on free atoms' orbitals, made orthogonal by Löwdin's method, and our own script averages over energy, so counts and shares are approximate.", "A shell's centre is the mean energy of the middle 80% of its filled states, over all its element's atoms, and its marks are the means around their 10% and 90% points. Its count includes its share of the bonds, so a formally empty shell has one too.", "Energies are from the valence-band top, and states are counted down to −17 eV. A shell may have gaps between its marks, so its centre is a mean and needn't be a level. Weight in a distant band can pull a mark far out, and the centre too.", "The U lowers the filled states of the shell that it acts on and raises the empty ones, so these figures depend on its size.", "The shares of the highest filled and the lowest empty state are means over any states that are degenerate with them. Those within 0.3 eV can differ, since a flatter band nearby can outweigh that state.", "The rest of the states lies in shells that aren't named, such as most elements' outer s, or in no orbital, as between the atoms. Most metals' empty p shells aren't projected on, so their neighbours' counts and shares take in part of that weight.", "These states are calculated without spin–orbit coupling, which would split Br 4p and Tl 6p.", "The remaining notes are on the crystal's structure and ground state.", "In our tests on five chlorides and bromides, the gap in r²SCAN with a U was up to 1.5 eV too narrow.", "r²SCAN+U+rVV10 can choose the wrong magnetic order, or give one to a crystal that really has none."], "caution": "The crystal's structure or ground state is in some doubt; see the notes after the results.", "values": {"filled_shells": {"Tl 6s": {"electrons_per_atom": 1.9, "centre_eV": -4.47, "lower_mark_eV": -6.1, "upper_mark_eV": -1.4}, "Tl 6p": {"electrons_per_atom": 0.9, "centre_eV": null, "lower_mark_eV": null, "upper_mark_eV": -2.0}, "Cr 3d": {"electrons_per_atom": 4.6, "centre_eV": -1.88, "lower_mark_eV": -3.8, "upper_mark_eV": -0.3}, "Br 4p": {"electrons_per_atom": 5.4, "centre_eV": -2.78, "lower_mark_eV": -4.6, "upper_mark_eV": -1.5}}, "shares_within_0.3_eV_of_the_valence_band_top_percent": {"Cr 3d": 60, "Br 4p": 35, "Tl 6p": 2, "Tl 6s": 1, "the rest": 3}, "shares_within_0.3_eV_of_the_conduction_band_bottom_percent": {"Cr 3d": 66, "Br 4p": 25, "Tl 6p": 3, "the rest": 6}, "shares_of_the_highest_filled_state_percent": {"Cr 3d": 59, "Br 4p": 35, "Tl 6p": 2, "Tl 6s": 1, "the rest": 2}, "shares_of_the_lowest_empty_state_percent": {"Cr 3d": 65, "Br 4p": 18, "Tl 6p": 10, "the rest": 8}}, "structure": {"cell": {"a": 8.595, "c": 9.099}, "sites": [["Tl", "8g", 0.1445, 0.6445, 0.25], ["Cr", "2a", 0, 0, 0], ["Br", "4e", 0, 0, 0.2785], ["Br", "8h", 0.1389, 0.2957, 0]], "relaxed_in": "r²SCAN+U+rVV10 (U = 1 eV on Cr)", "starting_structure": "a calculated one from the Alexandria database"}, "ground_state": {"method": "r²SCAN+U+rVV10", "program": "our DFT code", "energy_above_hull_meV_per_atom": 0, "magnetic_order": "antiferromagnetic", "kind_of_order_is_decided_in_this_method": false}, "notes_on_the_results": {"notes": ["Part of Tl 6p lies far down, among the s bands, which pull its lower mark down to −15.1 eV, and can pull its centre too, which comes out at −5.20 eV, so neither is given as a value.", "The remaining notes are on the crystal's structure and ground state.", "The magnetic order is undecided, since the lowest states are too close to rank with confidence. The spins lie 7.6 Å or more apart and hardly couple, so they would be paramagnetic at all but the lowest temperatures.", "The gap depends on the order: in r²SCAN+U+rVV10 and on the same k-points, another state, with a net moment of 4.0 μB per formula unit, has a gap that is 0.23 eV narrower.", "The electrons with a U may settle in several states, and this is the lowest that a search found in this cell."]}, "run_times": {"this_property": ["Our DFT code, r²SCAN+U+rVV10 single point with density of states (22 atoms, 3×3×3 k-mesh, 294-point k-mesh for the density of states, spin-polarised): 2.4 min on 16 vCPUs (Intel Xeon)."]}}